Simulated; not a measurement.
{"formula": "Sc6AuZn3", "space_group": "P2_1/m", "property": "electric field gradients and quadrupole couplings", "method": {"name": "r²SCAN", "program": "dft", "known_error": "These runs use's own PAW data, which differ from the ground state's."}, "notes": ["The gradients are for atoms at rest. Vzz is the tensor's principal value of largest size. A coupling is the size of eQVzz/h, for the isotope's tabulated quadrupole moment Q (Stone, IAEA, INDC(NDS)-0833, 2021). A site's number counts its element's sites in the structure's order.", "Spin–orbit coupling is left out, which can move the gradients at and beside Au. In our tests it moved some heavy elements' by next to nothing, and Bi's in Bi₂Se₃ by over half."], "caution": "Some of these results are doubtful; see the notes after them.", "structure": {"cell": {"a": 8.606, "b": 4.643, "c": 10.611, "beta": 108.76}, "sites": [["Sc", "2e", 0.0176, 0.25, 0.3983], ["Sc", "2e", 0.2384, 0.25, 0.01], ["Sc", "2e", 0.368, 0.25, 0.6175], ["Sc", "2e", 0.3773, 0.25, 0.3388], ["Sc", "2e", 0.6316, 0.25, 0.1558], ["Sc", "2e", 0.8574, 0.25, 0.8141], ["Au", "2e", 0.5743, 0.25, 0.8692], ["Zn", "2e", 0.1322, 0.25, 0.7334], ["Zn", "2e", 0.7321, 0.25, 0.5289], ["Zn", "2e", 0.9585, 0.25, 0.1199]], "relaxed_in": "r²SCAN", "starting_structure": "a calculated one from the Alexandria database"}, "values": {"sites": {"Sc1": {"Vzz_1e21_V_per_m2": -1.33, "asymmetry": 0.53, "isotope": "45Sc", "quadrupole_coupling_size_MHz": 7.06, "highest_NQR_line_MHz": 1.47}, "Sc2": {"Vzz_1e21_V_per_m2": 2.86, "asymmetry": 0.24, "isotope": "45Sc", "quadrupole_coupling_size_MHz": 15.2, "highest_NQR_line_MHz": 3.25}, "Sc3": {"Vzz_1e21_V_per_m2": -2.42, "asymmetry": 0.45, "isotope": "45Sc", "quadrupole_coupling_size_MHz": 12.9, "highest_NQR_line_MHz": 2.7}, "Sc4": {"Vzz_1e21_V_per_m2": -2.19, "asymmetry": 0.28, "isotope": "45Sc", "quadrupole_coupling_size_MHz": 11.7, "highest_NQR_line_MHz": 2.48}, "Sc5": {"Vzz_1e21_V_per_m2": 1.67, "asymmetry": 0.44, "isotope": "45Sc", "quadrupole_coupling_size_MHz": 8.89, "highest_NQR_line_MHz": 1.87}, "Sc6": {"Vzz_1e21_V_per_m2": -2.63, "asymmetry": 0.12, "isotope": "45Sc", "quadrupole_coupling_size_MHz": 14.0, "highest_NQR_line_MHz": 2.99}, "Au": {"Vzz_1e21_V_per_m2": 19.8, "asymmetry": 0.8, "Vzz_axis": "at 26° to its shortest bond (to Sc)", "isotope": "197Au", "quadrupole_coupling_size_MHz": 262, "highest_NQR_line_MHz": 145}, "Zn1": {"Vzz_1e21_V_per_m2": 3.51, "asymmetry": 0.46, "isotope": "67Zn", "quadrupole_coupling_size_MHz": 10.4, "highest_NQR_line_MHz": 2.99}, "Zn2": {"Vzz_1e21_V_per_m2": -3.96, "asymmetry": 0.72, "isotope": "67Zn", "quadrupole_coupling_size_MHz": 11.7, "highest_NQR_line_MHz": 3.24}, "Zn3": {"Vzz_1e21_V_per_m2": -1.06, "asymmetry": 0.52, "isotope": "67Zn", "quadrupole_coupling_size_MHz": 3.12, "highest_NQR_line_MHz": 0.892}}}, "ground_state": {"method": "r²SCAN", "program": "dft", "energy_above_hull_meV_per_atom": 71, "magnetic_order": "none"}, "notes_on_the_results": {"notes": ["By Löwdin's projections in the DFT code, Au's d orbitals hold 9.51 electrons, and dxy + dx²−y² − (dxz + dyz)/2 − dz² is 0.00, with z along the axis of Vzz. These counts move charge from anions to cations, so they compare only between sites with like neighbours, and to about 0.03 electron. A positive imbalance makes Vzz more positive, but uneven p orbitals, which aren't counted, often outweigh it.", "The gradient at Au is less sure than the known error says. Those of linear gold(I) were 11 to 38% too small, and those of square-planar gold(III) up to 1.9 mm/s off, most of all where the measured one is near zero.", "At Sc1, Sc2, Sc3, Sc4, Sc5, Sc6, Zn1, Zn2 and Zn3, a coarser mesh of k-points may change the gradient by up to a quarter, or by 0.04 × 10²¹ V/m² where it is small.", "Where the asymmetry is near 1, Vzz's sign and axis say little."]}, "run_times": {"this_property": ["r²SCAN single point with electric field gradients (20 atoms, 480 k-points): 2.0 min on 16 vCPUs (Intel Xeon).", "r²SCAN single point with electric field gradients on a coarser k-mesh as a check (20 atoms, 240 k-points): 3.3 min on 4 vCPUs (Intel Xeon).", "r²SCAN single point (20 atoms, 240 k-points): 71 s on 16 vCPUs (Intel Xeon).", "Together these used 64 vCPU-minutes."]}}